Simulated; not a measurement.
{"formula": "RbH2AsO3Se", "space_group": "Cm", "property": "band gap", "method": {"name": "HSE06, without phonons or spin–orbit coupling, but for the values that name the coupling", "program": "dft", "known_error": "In our tests on crystals other than halides to which it gave 4 to 6 eV, HSE06 missed 14 measured band gaps by 0.4 eV on average, nearly always too narrow, and 28 edges of absorption by as much, either way."}, "notes": ["The change that spin–orbit coupling makes to the gap is from HSE06 made self-consistent with it.", "Coordinates of k are in the reciprocal axes of the conventional cell."], "structure": {"cell": {"a": 6.851, "b": 6.633, "c": 6.299, "beta": 108.3}, "sites": [["Rb", "2a", 0, 0, 0], ["H", "4b", 0.1656, 0.1934, 0.6051], ["As", "2a", 0.4931, 0, 0.5121], ["O", "2a", 0.2473, 0, 0.5084], ["O", "4b", 0.1111, 0.3003, 0.6863], ["Se", "2a", 0.5506, 0, 0.1829]], "relaxed_in": "r²SCAN", "starting_structure": "a calculated one from the Alexandria database"}, "values": {"band_gap_eV": 4.14, "gap_type": "indirect", "valence_top_at": "zone-boundary point k = (0, 0, 0.5)", "conduction_bottom_at": "Γ", "least_direct_gap_eV": 4.17, "least_direct_gap_at": "Γ", "band_gap_with_spin_orbit_eV": 4.03, "valence_top_with_spin_orbit_at": "near k = (0.01, 0.06, −0.49)", "least_direct_gap_with_spin_orbit_eV": 4.06}, "ground_state": {"method": "r²SCAN", "program": "dft", "energy_above_hull_meV_per_atom": 0, "band_gap_eV": 3.36, "magnetic_order": "none"}, "run_times": {"this_property": ["HSE06 single point with band energies (8 atoms, 45 k-points, bands at 5 k-points): 13 s on 16 vCPUs (Intel Xeon).", "r²SCAN+SOC single point with band energies (8 atoms, 45 k-points, with a search for the band edges over many further k-points): 12 s on 16 vCPUs (Intel Xeon).", "HSE06+SOC single point with band energies (8 atoms, 45 k-points, bands at 2 k-points): 79 s on 16 vCPUs (Intel Xeon).", "Together these used 28 vCPU-minutes."]}}